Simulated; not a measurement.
{"formula": "HfNbO4", "space_group": "P2_1/c", "property": "band gap", "method": {"name": "HSE06, without phonons or spin–orbit coupling", "program": "dft", "known_error": "In our one test on a magnet of a 4d or 5d metal HSE06's gap was about 2 eV wider than the measured one, and in 44 magnetic insulators of 3d metals it missed by 0.7 eV on average."}, "notes": ["Whether the gap is direct is judged in the zone of the magnetic cell, which is twice as large as the crystal's primitive cell and folds its bands.", "An atomic sphere holds only a third to three quarters of a 4d or 5d ion's spin.", "The remaining notes are on the crystal's structure and ground state.", "Without a U, r²SCAN can turn an insulating oxide or halide with moments into a metal.", "r²SCAN can give a metal moments that are too large, or that the real one lacks, and can choose the wrong order."], "caution": "Some of these results are doubtful; see the notes after them.", "structure": {"cell": {"a": 5.768, "b": 4.784, "c": 5.791, "beta": 112.54}, "sites": [["Hf", "2a", 0, 0, 0], ["Nb", "2d", 0.5, 0, 0.5], ["O", "4e", 0.1505, 0.1946, 0.346], ["O", "4e", 0.3512, 0.7058, 0.6484]], "relaxed_in": "r²SCAN", "starting_structure": "a calculated one from the Alexandria database"}, "values": {"band_gap_eV": 1.24, "gap_type": "indirect", "least_direct_gap_eV": 1.45, "sizes_of_the_largest_moments_within_atomic_spheres_μB": {"Nb": 0.48}}, "ground_state": {"method": "r²SCAN", "program": "dft", "energy_above_hull_meV_per_atom": 88, "band_gap_eV": 0.0, "band_gap_with_spin_orbit_eV": 0.0, "magnetic_order": "antiferromagnetic"}, "notes_on_the_results": {"notes": ["HSE06 can hold up moments and open a false gap in a compound of a 4d or 5d metal that is really a metal, as many ruthenates and molybdates are.", "The structure was relaxed as a metal's, since r²SCAN leaves it no gap."]}, "run_times": {"this_property": ["HSE06 single point with band energies, 2 runs (24 atoms, 64 k-points, spin-polarised): 3.5 min (bands at 5 k-points) and 4.1 min (bands at 3 k-points) on 16 vCPUs (AMD EPYC)."]}}